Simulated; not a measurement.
{"formula": "Mg14ZnNiO16", "space_group": "Pmmm", "property": "effective masses", "method": {"name": "r²SCAN+U without spin–orbit coupling or phonons, as the bare bands' conductivity masses, averaged over each edge's carriers at 300 K", "program": "The DFT code and BoltzTraP2 26.3.1"}, "notes": ["A carrier's mass is the harmonic mean over directions.", "The distance to the next band is the least at one k-point, among the states within 0.1 eV of the edge.", "The moments are held in their order, which a real crystal may have lost at 300 K. Another order, even of nearly the same energy, can halve or double a heavy mass.", "Values are capped at 50 mₑ. A heavier mass is only rough, and the interpolation's noise can make it far too light.", "The calculated cell is nearly 32 copies of a smaller one. That folds the bands, so the next band can be the same one, brought from another wavevector.", "These masses can depend strongly on the U, and with the same U two codes differed by a quarter in one of our tests. Real carriers in such a crystal may hop as small polarons, which are left out.", "The remaining notes are on the crystal's structure and ground state.", "In our tests on oxides of divalent Mn or Ni, the gap in r²SCAN with a U was mostly too narrow, by up to 1.8 eV.", "r²SCAN+U can choose the wrong magnetic order, or give one to a crystal that really has none."], "caution": "Some of these results are doubtful; see the notes after them.", "structure": {"cell": {"a": 4.207, "b": 8.412, "c": 8.417}, "sites": [["Mg", "1a", 0, 0, 0], ["Mg", "1c", 0, 0, 0.5], ["Mg", "2o", 0.5, 0.2503, 0], ["Mg", "2p", 0.5, 0.2512, 0.5], ["Mg", "2s", 0.5, 0, 0.2501], ["Mg", "2t", 0.5, 0.5, 0.2511], ["Mg", "4u", 0, 0.2508, 0.2505], ["Zn", "1e", 0, 0.5, 0], ["Ni", "1g", 0, 0.5, 0.5], ["O", "1b", 0.5, 0, 0], ["O", "1d", 0.5, 0, 0.5], ["O", "1f", 0.5, 0.5, 0], ["O", "1h", 0.5, 0.5, 0.5], ["O", "2m", 0, 0.2473, 0], ["O", "2n", 0, 0.2487, 0.5], ["O", "2q", 0, 0, 0.2503], ["O", "2r", 0, 0.5, 0.2519], ["O", "4v", 0.5, 0.2508, 0.25]], "relaxed_in": "r²SCAN+U (U = 2.4 eV on Ni)", "starting_structure": "a calculated one from the Materials Project"}, "values": {"electron_mass_mₑ": 16, "electron_masses_by_direction_mₑ": {"along c": 10, "along a": 12, "along b": "over 50"}, "electron_density_of_states_mass_mₑ": 10, "effective_density_of_conduction_states_at_300_K_per_cm3": 8.3e+20, "distance_to_the_next_conduction_band_of_its_spin_eV": 0.01, "hole_mass_mₑ": 1.9, "hole_masses_by_direction_mₑ": {"along c": 0.85, "along a": 2.3, "along b": "over 50"}, "hole_density_of_states_mass_mₑ": 3.4, "effective_density_of_valence_states_at_300_K_per_cm3": 1.5e+20, "distance_to_the_next_valence_band_of_its_spin_eV": 0.35}, "ground_state": {"method": "r²SCAN+U", "program": "dft", "energy_above_hull_meV_per_atom": 6, "magnetic_order": "antiferromagnetic"}, "notes_on_the_results": {"notes": ["Electrons: 10.3 mₑ along c, 12.4 along a and 160 along b, with a harmonic mean of 16.3. Their density-of-states mass, with all bands and valleys, is 10.3 mₑ. At the edge's own wavevector, the next band of its spin lies 0.09 eV higher. Among the states within 0.1 eV of the edge, that vertical distance falls to about 0.01 eV.", "Holes: 0.85 mₑ along c, 2.34 along a and 1600 along b, with a harmonic mean of 1.87. Their density-of-states mass, with all bands and valleys, is 3.36 mₑ. At the edge's own wavevector, the next band of its spin lies 0.44 eV lower. Among the states within 0.1 eV of the edge, that vertical distance falls to about 0.35 eV."], "on_the_method": {"known_error": "We have no test on magnets or on bands as narrow as its electrons', whose masses depend strongly on the functional and the U, and whose real carriers often hop as small polarons."}}, "run_times": {"this_property": ["r²SCAN+U single point with band energies, 9 runs (64 atoms, 90 k-points, spin-polarised): from 33 s (bands at 1 k-point) to 4.2 min (bands at 160 k-points) on 16 vCPUs (AMD EPYC), summing to 26 min.", "BoltzTraP2, band interpolation and Boltzmann transport (64 atoms, 10 bands, 381 irreducible k-points): 4 s on 4 vCPUs (AMD EPYC).", "Together these used 7.0 vCPU-hours."]}}